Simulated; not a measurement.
{"formula": "FePd3", "space_group": "Pm-3m", "property": "relaxed structure and ground state", "method": {"name": "r²SCAN-L", "program": "VASP 6.6.1", "in_general": "The crystal is relaxed with density functional theory in VASP, a plane-wave PAW code, using r²SCAN-L, a meta-GGA functional that takes the density's Laplacian in place of the orbitals' kinetic energy, with spin. DFT starts from a learned potential's guess (PET-MAD or PET-OMat) where that lies near the starting structure, and from the starting structure too where the guess goes far. A few collinear magnetic orders are tried wherever a moment survives, and the relaxation keeps the starting symmetry unless such an order lowers it. All this is at 0 K, for perfectly ordered crystals, without zero-point energy, spin–orbit coupling, a Hubbard U or long-range dispersion forces. VASP gives the energies, forces and stresses, and our own optimiser moves the atoms and the cell, with the stress corrected for the finite cutoff. With moments it converges badly in VASP at these settings. In our tests on 16 small magnets a tenth of its runs failed, and only four crystals had a result after four or more hours on 16 CPUs. Four elements that it doesn't take here converged in it to energies that seem too low by over 0.1 eV per atom, and a compound could do the same.", "caveats": ["In our tests this functional took one or more elements, which it isn't run on, to energies that seem too low by over 0.1 eV per atom. A compound could do the same."]}, "structure": {"cell": {"a": 3.89}, "sites": [["Fe", "1a", 0, 0, 0], ["Pd", "3c", 0, 0.5, 0.5]], "relaxed_in": "r²SCAN-L", "starting_structure": "a calculated one from the Materials Project", "before_relaxation": {"space_group": "Pm-3m", "cell": {"a": 3.865}, "sites": [["Fe", "1a", 0, 0, 0], ["Pd", "3c", 0, 0.5, 0.5]]}}, "values": {"volume_Å3_per_atom": 14.71, "density_g_per_cm3": 10.58, "formation_energy_eV_per_atom": -0.095, "band_gap_eV": 0.0, "magnetic_order": "ferromagnetic", "net_spin_moment_μB_per_formula_unit": 4.31, "largest_atomic_spin_moment_μB": 3.4}, "notes_on_the_results": {"notes": ["Relaxed FePd₃: space group Pm-3m, 4 atoms in the primitive cell, 14.71 Å³ per atom, 10.58 g/cm³", "Neighbours: Fe has 12 Pd at 2.75 Å [cuboctahedron]. Pd has 4 Fe at 2.75 Å and 8 Pd at 2.75 Å [cuboctahedron]. The shortest Fe–Fe distance is 3.89 Å.", "Formation energy: −0.095 eV per atom, from ferromagnetic bcc Fe (space group Im-3m) and fcc Pd (space group Fm-3m, ferromagnetic in r²SCAN-L, unlike the real metal).", "Magnetism: ferromagnetic, with a net moment of 4.31 μB per formula unit (μ₀M = 0.854 T). The moments within atomic spheres, whose radii are about 0.4 of each atom's shortest bond and so grow with it, are Fe 3.40, Pd 0.36 μB.", "This is the lowest state found from seven collinear starts. On the structure relaxed from parallel spins, rougher runs with fewer k-points give the states these energies in meV per Fe, by the share of Fe–Fe pairs that are opposed: parallel, 0; 1/3 at 3.89 Å, +55; 1/6 at 3.89 Å, +72; 2/3 at 3.89 Å, +94; all at 3.89 Å, +143. With each relaxed and with the full k-points, the best other state lies 89 meV per Fe higher. The list leaves out the state without moments, which lies at +1754.", "Band gap (r²SCAN-L): none, so it is a metal. The density of states at the Fermi level, averaged over about 0.1 eV, is 0.59 per eV per atom. Its spin polarisation is 55%, in favour of the minority spin."]}, "run_times": {"this_calculation": ["VASP, r²SCAN-L single point, 9 runs (light settings): from 54 s (4 atoms, 500 k-points) to 16 min (8 atoms, 250 k-points, spin-polarised) on 4 vCPUs, summing to 54 min.", "VASP, r²SCAN-L single point, 4 runs (spin-polarised): from 16 min to 40 min (both of those: 8 atoms, 384 k-points) on 16 vCPUs (AMD EPYC), summing to 93 min.", "The learned potential PET-OMat, finite-difference Hessian to precondition DFT's relaxation, 4 runs: from 6 s (4 atoms) to 14 s (8 atoms) on 4 vCPUs, summing to 34 s.", "VASP, r²SCAN-L relaxation, 5 runs (spin-polarised): from 10 min (4 atoms, 2,048 k-points, 3 steps) to 66 min (8 atoms, 384 k-points, 3 steps) on 16 vCPUs, summing to 3.0 h.", "VASP, r²SCAN-L single point with band energies (4 atoms, 2,048 k-points, bands at 85 k-points, spin-polarised): 6.0 min on 16 vCPUs (AMD EPYC).", "Together these used 78 vCPU-hours."]}}